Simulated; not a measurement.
{"formula": "CaSc3Pt4", "space_group": "P4/mmm", "property": "relaxed structure and formation energy", "method": {"name": "r²SCAN", "program": "our DFT code", "known_error": "On alloys and other crystals with few anions or none in our tests, it missed measured formation enthalpies by 0.05 eV per atom and volumes by 1.5% on average. Its competing phases and elements may have used any of our builds. Put on one zero, their energies agreed within 0.13 meV per atom in nine of ten, but about one magnetic run in fifty ended in another state."}, "notes": ["A learned potential took the relaxation's first steps, and DFT finished it. No distortion of lower symmetry was looked for, except any that an order of spins or orbitals brings, so the crystal may be unstable against one.", "The values with spin–orbit coupling rest on a further run, with no atom moved. All the others leave it out. In our tests on six compounds, our DFT code and VASP differed by 0.01 eV per atom on average in the coupling's effect on the formation energy.", "The hull is built from a list of measured and predicted phases of these elements, in the same method. Most of those were relaxed by a learned potential and then loosely by DFT, which in a few left the potential's cell as it was.", "In our tests the cohesive energies of 22 transition metals missed by 0.4 eV per atom on average, and a compound carries its elements' errors in proportion.", "The states at the Fermi level are averaged over about 0.1 eV.", "A label such as Sc1 counts that element's sites, in the structure's order.", "The formation energy is relative to fcc Ca, hcp Sc (ferromagnetic in r²SCAN, unlike the real metal; the moments lower that metal by about 40 meV per Sc atom) and fcc Pt.", "Our list of phases has no other structure of this formula, so none was compared."], "structure": {"cell": {"a": 3.304, "c": 13.601}, "sites": [["Ca", "1a", 0, 0, 0], ["Sc", "1b", 0, 0, 0.5], ["Sc", "2g", 0, 0, 0.2584], ["Pt", "2h", 0.5, 0.5, 0.1526], ["Pt", "2h", 0.5, 0.5, 0.3839]], "relaxed_in": "r²SCAN", "before_relaxation": {"source": "a guess, made by putting other elements into another crystal's structure, and relaxing or resizing it with learned potentials", "space_group": "P4/mmm", "cell": {"a": 3.316, "c": 13.524}, "sites": [["Ca", "1a", 0, 0, 0], ["Sc", "1b", 0, 0, 0.5], ["Sc", "2g", 0, 0, 0.2582], ["Pt", "2h", 0.5, 0.5, 0.1537], ["Pt", "2h", 0.5, 0.5, 0.3852]]}}, "values": {"formation_energy_eV_per_atom": -1.243, "energy_above_hull_meV_per_atom": 0, "cohesive_energy_eV_per_atom": 5.85, "band_gap_eV": 0.0, "states_at_fermi_level_per_eV_per_atom": 0.49, "unenhanced_sommerfeld_coefficient_mJ_per_K2_per_mol_of_atoms": 1.16, "density_g_per_cm3": 10.68, "volume_Å3_per_atom": 18.56, "magnetic_order": "none", "formation_energy_with_spin_orbit_eV_per_atom": -1.21, "band_gap_with_spin_orbit_eV": 0.0, "states_at_fermi_level_with_spin_orbit_per_eV_per_atom": 0.5, "dimensions_of_bonding": 3, "is_polar": false, "nearest_neighbours_Å": {"Sc–Pt": 2.74, "Ca–Pt": 3.13}, "neighbours": {"Ca": "8 Pt at 3.13 Å, 4 Ca at 3.30 Å and 2 Sc at 3.51 Å", "Sc1": "8 Pt at 2.82 Å and 6 Sc (2 at 3.29 and 4 at 3.30 Å)", "Sc2": "8 Pt (4 at 2.74 and 4 at 2.89 Å), 5 Sc (1 at 3.29 and 4 at 3.30 Å) and 1 Ca at 3.51 Å", "Pt1": "4 Sc at 2.74 Å, 4 Ca at 3.13 Å and 5 Pt (1 at 3.15 and 4 at 3.30 Å)", "Pt2": "8 Sc (4 at 2.82 and 4 at 2.89 Å) and 6 Pt (1 at 3.15, 1 at 3.16 and 4 at 3.30 Å)"}, "lowest_mixture_of_other_formulas": [{"formula": "CaSc2Pt3", "space_group": "P4/mmm", "share_of_atoms": 0.75, "formation_energy_eV_per_atom": -1.217, "structure_is_from": "Alexandria"}, {"formula": "ScPt", "space_group": "Cmcm", "share_of_atoms": 0.25, "formation_energy_eV_per_atom": -1.32, "structure_is_from": "OQMD"}], "energy_above_that_mixture_meV_per_atom": 0}, "notes_on_the_results": {"notes": ["The ScPt in the mixture lies 15 meV per atom below a measured form, which is in space group Pm-3m (COD 1523662).", "The relaxed crystal is itself among the listed phases, one built by analogy with a form of LiSc₃Pt₄.", "No lower state came from starting with parallel spins."]}, "run_times": {"relaxation_and_ground_state": ["The learned potential PET-MAD, first guess at the structure, which DFT may not use (8 atoms): 11 s on 4 vCPUs (Intel Xeon).", "Our DFT code, r²SCAN single point, 5 runs (8 atoms): from 9 s (256 k-points, light settings) to 17 s (576 k-points) on 4 vCPUs (AMD EPYC), summing to 61 s.", "Our DFT code, r²SCAN relaxation (8 atoms, 256 k-points, 5 steps): 26 s on 4 vCPUs (AMD EPYC).", "Our DFT code, r²SCAN relaxation (8 atoms, 576 k-points, 4 steps): 10 s on 16 vCPUs (AMD EPYC).", "Our DFT code, r²SCAN single point with band energies (8 atoms, 288 k-points, bands at 162 k-points): 31 s on 4 vCPUs (AMD EPYC).", "Our DFT code, r²SCAN single point with density of states (8 atoms, 144 k-points, 1,152-point k-mesh for the density of states): 25 s on 4 vCPUs (AMD EPYC).", "Our DFT code, r²SCAN+SOC single point with density of states (8 atoms, 144 k-points, 1,152-point k-mesh for the density of states): 20 s on 16 vCPUs (AMD EPYC).", "Together these used 18 vCPU-minutes."]}}